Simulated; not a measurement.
{"formula": "Rb2YbMgSb2", "space_group": "P-4m2", "property": "spin–orbit splittings at the band edges", "method": {"name": "r²SCAN with spin–orbit coupling", "program": "dft", "known_error": "In our tests on 11 semiconductors with no atom heavier than tellurium, r²SCAN's split-off energies were typically 5% under the measured ones (in Carrier and Wei, arXiv:cond-mat/0403409), while its gaps are usually too narrow, and its spin splittings have had only one test against measurement (Sakano et al., arXiv:1205.3005)."}, "notes": ["The bands, and so the gap, were made self-consistent with spin–orbit coupling, with no atom moved.", "Coordinates of k are in the reciprocal axes of the conventional cell.", "The remaining notes are on the crystal's structure and ground state.", "r²SCAN binds trivalent Yb too weakly, by about 0.6 eV for each Yb atom beyond its usual error, and divalent YbCl₂ by 0.4, in our tests against measurement.", "r²SCAN puts ytterbium's filled 4f states too high, so the real gap may be much wider than r²SCAN's.", "The ground state's two gaps alone don't show whether spin–orbit coupling has inverted the bands.", "With spin–orbit coupling a gap in r²SCAN+rVV10 is usually too narrow, unless the bands are inverted, so it needn't be nearer the real one than the gap without."], "caution": "Some of these results are doubtful; see the notes after them.", "structure": {"cell": {"a": 5.053, "c": 8.525}, "sites": [["Rb", "2g", 0, 0.5, 0.3593], ["Yb", "1a", 0, 0, 0], ["Mg", "1b", 0.5, 0.5, 0], ["Sb", "2g", 0, 0.5, 0.8039]], "relaxed_in": "r²SCAN+rVV10", "starting_structure": "a calculated one from the Open Quantum Materials Database"}, "values": {"r²SCAN_gap_without_the_coupling_eV": 0.32, "r²SCAN_gap_with_the_coupling_eV": 0.11, "valence_top_at": "near k = (0.22, 0.22, 0.06)", "conduction_bottom_at": "Γ", "valence_spin_splitting_meV": 30, "conduction_spin_splitting_meV": 0, "conduction_spin_splitting_coefficient_α_eV_Å": 0.08}, "ground_state": {"method": "r²SCAN+rVV10", "program": "dft", "energy_above_hull_meV_per_atom": 0, "magnetic_order": "none"}, "notes_on_the_results": {"notes": ["r²SCAN's gap with the coupling, 0.11 eV, is well under HSE06's, 1.56, which can make the spin splittings many times too large.", "Without the coupling, neither edge is a threefold level that lies clear of the other bands, so no split-off energy is given.", "Spins at the valence edge: the band's two branches lie 30 meV apart. The edge is a valley away from the k-points at which time reversal makes them meet, so it has no linear coefficient.", "Spins at the conduction edge: the band's two branches lie within 1 meV of each other. Near Γ they part by 2αk, with a linear coefficient α of 0.08 eV Å across [0 0 1] and next to nothing along it. The spins turn the opposite way to k as k goes round the point, in Dresselhaus's pattern. Their component along any one axis makes up at most 50% of their squared length, with each direction of k weighted by its splitting squared. Rashba's pattern makes up 0% of the spins' squared length, with the same weights."]}, "run_times": {"this_property": ["r²SCAN single point, 2 runs (6 atoms): 6 s (75 k-points) and 15 s (192 k-points) on 4 vCPUs.", "r²SCAN single point with band energies, 2 runs (6 atoms, 100 k-points): 13 s (bands at 14 k-points) and 25 s (bands at 65 k-points) on 4 vCPUs (Intel Xeon).", "r²SCAN+SOC single point with band energies (6 atoms, 64 k-points, with a search for the band edges over many further k-points): 18 s on 16 vCPUs (Intel Xeon).", "Together these used 8.7 vCPU-minutes."]}}